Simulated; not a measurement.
{"formula": "MgCdTe2", "space_group": "R3m", "property": "point defect", "of": {"defect": "Cr on Mg's site"}, "method": {"name": "HSE06 supercell at one k-point, with the atoms held where r²SCAN+rVV10 left them after a search in PBEsol, and corrected for its size", "program": "VASP 6.6.1, with our DFT code for the band gap and the permittivities, and pydefect 0.10.1 for the correction", "known_error": "Twelve levels of V to Ni in five semiconductors, none an oxide or halide, lay 0.2 eV too near the valence band on average and up to 0.75."}, "notes": ["Charges from +4 to −2 were calculated, in a supercell of 48 atoms whose images lie 12.1 Å apart. There, at one mean-value k-point, away from Γ, VASP relaxed 38 defect structures with PBEsol, and then, with r²SCAN+rVV10, the best at each charge that the defect held. A relaxation stops, often at its first step in the second functional, once it is predicted to gain under 4 meV more in the first or 8 meV in the second, and that gain is counted. One that runs out of steps may have up to 50 meV left. The size correction (after Kumagai and Oba) uses a static permittivity of 8.6 to 8.7 by axis.", "Where Cr has a partly filled d or f shell, its levels are less sure, since its structures and spins are r²SCAN's, and a hybrid too can misplace such a shell.", "Only the nearest neighbours are listed, so longer bonds may be left out.", "The remaining notes are on the crystal's structure and ground state.", "The gap in r²SCAN+rVV10 is typically 20 to 30% too narrow, by our tests.", "With spin–orbit coupling a gap in r²SCAN+rVV10 is usually too narrow, so it needn't be nearer the real one than the gap without."], "values": {"host_band_gap_eV": 2.22, "stable_charges": [1, 0, -1], "transition_levels": [{"charges": "+1/0", "above_valence_band_eV": 0.17, "below_conduction_band_eV": 2.05}, {"charges": "0/-1", "above_valence_band_eV": 1.61, "below_conduction_band_eV": 0.6}]}, "structure": {"cell": {"a": 4.585, "c": 22.399}, "sites": [["Mg", "3a", 0, 0, 0], ["Cd", "3a", 0, 0, 0.4986], ["Te", "3a", 0, 0, 0.3725], ["Te", "3a", 0, 0, 0.8755]], "relaxed_in": "r²SCAN+rVV10", "starting_structure": "a calculated one from the Alexandria database"}, "ground_state": {"method": "r²SCAN+rVV10", "program": "our DFT code", "energy_above_hull_meV_per_atom": 2, "magnetic_order": "none"}, "notes_on_the_results": {"notes": ["VASP then ran HSE06 on four of the defect's structures and on the perfect cell, with the atoms held. Those are the states that were stable in r²SCAN or might become so, and the hybrid hasn't tested any other charge. The valence-band top is the perfect cell's highest level, moved by r²SCAN's step from its k-point to the true top, and the gap of 2.2 eV is HSE06's by our DFT code. These values leave out spin–orbit coupling, which narrows the ground state's gap by 0.26 eV.", "As the Fermi level rises through the gap, the defect's charge goes from +1 to 0, then −1. (+1/0) lies 0.17 eV above the valence-band top and 2.05 eV below the conduction-band bottom. (0/−1) lies 1.61 eV above the valence-band top and 0.60 eV below the conduction-band bottom.", "Counting from the valence-band top, the study from r²SCAN+rVV10's energies, in the same gap, has (+1/0) at 0.51 eV; (0/−1) at 1.59 eV.", "At a charge of +1, with three unpaired electrons and 85% of the atoms' spin on one Cr, it has 4 Te at 2.68 Å, where Mg had 4 Te at 2.79 Å. At a charge of 0, with four unpaired electrons and 95% of the atoms' spin on one Cr, it has 4 Te at 2.70 to 2.76 Å, where Mg had 4 Te at 2.79 Å. At a charge of −1, with five unpaired electrons and 95% of the atoms' spin on one Cr, it has 4 Te at 2.76 Å, where Mg had 4 Te at 2.79 Å."]}, "run_times": {"this_property": ["Our DFT code, r²SCAN single point, 2 runs (4 atoms): 4 s (64 k-points) and 8 s (256 k-points) on 4 vCPUs (AMD EPYC).", "Our DFT code, r²SCAN single point with band energies, 3 runs (4 atoms): from 4 s (196 k-points, bands at 4 k-points) to 11 s (64 k-points, bands at 68 k-points) on 4 vCPUs (AMD EPYC), summing to 20 s.", "Our DFT code, HSE06 single point (4 atoms, 64 k-points): 15 s on 16 vCPUs (AMD EPYC).", "Our DFT code, r²SCAN DFPT Γ-point phonons, permittivity and Born charges with their ground state (4 atoms, 108 k-points, 500-point k-mesh for the density and further k-points of its own for the field's response): 48 s on 4 vCPUs (AMD EPYC).", "pydefect, finite-size charge corrections, 39 runs: 1 to 4 s each on 4 vCPUs, summing to 98 s.", "Its runs, timed or not, include those on the perfect crystal, and the semilocal search for the defect's structures."]}}